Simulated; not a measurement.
{"formula": "MnNi5Sb", "space_group": "P4/mmm", "property": "relaxed structure and formation energy", "method": {"name": "r²SCAN", "program": "dft", "known_error": "On magnetic metals in our tests, it missed measured formation enthalpies by 0.08 eV per atom and volumes by 2% on average. Its competing phases and elements may have used any of our builds. Put on one zero, their energies agreed within 0.13 meV per atom in nine of ten, but about one magnetic run in fifty ended in another state."}, "notes": ["A learned potential took the relaxation's first steps, and DFT finished it. No distortion of lower symmetry was looked for, except any that an order of spins or orbitals brings, so the crystal may be unstable against one.", "The values with spin–orbit coupling rest on a further run, with no atom moved and the spins started along c. All the others leave it out.", "The hull is built from a list of measured and predicted phases of these elements, in the same method. Most of those were relaxed by a learned potential and then loosely by DFT, which in a few left the potential's cell as it was.", "In our tests the cohesive energies of 22 transition metals missed by 0.4 eV per atom on average, and a compound carries its elements' errors in proportion.", "The states at the Fermi level are averaged over about 0.1 eV.", "A label such as Ni1 counts that element's sites, in the structure's order.", "Our list of phases has no other structure of this formula, so none was compared.", "r²SCAN can give a metal moments that are too large, or that the real one lacks, and can choose the wrong order."], "structure": {"cell": {"a": 3.565, "c": 7.191}, "sites": [["Mn", "1a", 0, 0, 0], ["Ni", "1c", 0.5, 0.5, 0], ["Ni", "4i", 0, 0.5, 0.2443], ["Sb", "1d", 0.5, 0.5, 0.5]], "relaxed_in": "r²SCAN", "before_relaxation": {"source": "a calculated one from the Alexandria database", "space_group": "P4/mmm", "cell": {"a": 3.576, "c": 7.265}, "sites": [["Mn", "1a", 0, 0, 0], ["Ni", "1c", 0.5, 0.5, 0], ["Ni", "4i", 0, 0.5, 0.2449], ["Sb", "1d", 0.5, 0.5, 0.5]]}}, "values": {"formation_energy_eV_per_atom": -0.091, "energy_above_hull_meV_per_atom": 98, "cohesive_energy_eV_per_atom": 4.24, "band_gap_eV": 0.0, "states_at_fermi_level_per_eV_per_atom": 0.63, "unenhanced_sommerfeld_coefficient_mJ_per_K2_per_mol_of_atoms": 1.48, "density_g_per_cm3": 8.54, "volume_Å3_per_atom": 13.06, "magnetic_order": "ferromagnetic", "kind_of_order_is_decided_in_this_method": true, "net_moment_μB_per_formula_unit": 5.5, "formation_energy_with_spin_orbit_eV_per_atom": -0.09, "band_gap_with_spin_orbit_eV": 0.0, "states_at_fermi_level_with_spin_orbit_per_eV_per_atom": 0.63, "dimensions_of_bonding": 3, "is_polar": false, "nearest_neighbours_Å": {"Mn–Ni": 2.5, "Ni–Ni": 2.5, "Ni–Sb": 2.56}, "neighbours": {"Mn": "12 Ni (8 at 2.50 and 4 at 2.52 Å) [cuboctahedron]", "Ni1": "8 Ni at 2.50 Å and 4 Mn at 2.52 Å [cuboctahedron]", "Ni2": "2 Mn at 2.50 Å, 6 Ni (2 at 2.50 and 4 at 2.52 Å) and 2 Sb at 2.56 Å", "Sb": "8 Ni at 2.56 Å"}, "shortest_distances_of_other_pairs_Å": {"Mn–Mn": 3.57, "Sb–Sb": 3.57}, "lowest_mixture_of_other_formulas": [{"formula": "MnNi3", "space_group": "Pm-3m", "share_of_atoms": 0.571, "formation_energy_eV_per_atom": -0.203, "structure_is_from": "the Materials Project"}, {"formula": "NiSb", "space_group": "P6_3/mmc", "share_of_atoms": 0.286, "formation_energy_eV_per_atom": -0.255, "structure_is_from": "the Materials Project"}, {"formula": "Ni", "share_of_atoms": 0.143}], "energy_above_that_mixture_meV_per_atom": 98}, "notes_on_the_results": {"notes": ["The formation energy is relative to antiferromagnetic δ-Mn (lower in r²SCAN than its usual form), ferromagnetic fcc Ni and rhombohedral Sb."]}, "run_times": {"relaxation_and_ground_state": ["The learned potential PET-OMat, first guess at the structure, which DFT may not use (7 atoms): 6 s on 4 vCPUs (AMD EPYC).", "r²SCAN single point, 8 runs (spin-polarised): from 8 s (7 atoms, 100 k-points) to 24 s (7 atoms, 968 k-points) on 4 vCPUs (AMD EPYC), summing to 2.2 min.", "r²SCAN single point, 5 runs (spin-polarised): from 12 s (14 atoms, 256 k-points, light settings) to 38 s (28 atoms, 242 k-points) on 16 vCPUs (AMD EPYC), summing to 1.7 min.", "r²SCAN relaxation (7 atoms, 432 k-points, spin-polarised, 5 steps): 9 s on 16 vCPUs (AMD EPYC).", "r²SCAN single point (14 atoms, 484 k-points, spin-polarised): 2.0 min on 16 vCPUs (AMD EPYC).", "r²SCAN single point with band energies (7 atoms, 968 k-points, bands at 234 k-points, spin-polarised): 17 s on 16 vCPUs (AMD EPYC).", "r²SCAN single point with density of states (7 atoms, 216 k-points, 1,728-point k-mesh for the density of states, spin-polarised): 23 s on 4 vCPUs (AMD EPYC).", "r²SCAN+SOC single point with density of states (7 atoms, 216 k-points, 1,728-point k-mesh for the density of states): 27 s on 16 vCPUs (AMD EPYC).", "Together these used 84 vCPU-minutes."]}}